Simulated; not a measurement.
{"material": "amorphous Ta₂Ti₂O₉ on GaN", "family": "amorphous insulators on GaN and silicon carbide", "design": {"channel": "GaN", "host": "Ta", "guest": "Ti", "share": 0.5, "nitrogen": 0}, "what": "one cell of amorphous Ta₂Ti₂O₉", "formula": "Ta16Ti16O72", "method": "Quenched from the melt with the learned potential PET-MAD, which also gave the vibrations, and relaxed with its cell in r²SCAN (our DFT code). The gap with vibrations is from one snapshot, so its difference from the gap at rest is noisy. A gap is at Γ. It passes over one filled level for every 20 anions, and up to as many empty ones that are spread over fewer than ten atoms. The optical permittivity is from r²SCAN in VASP.", "check_against_measurements": {"summary": "Barriers for holes were compared with 18 photoemission values from three groups, mostly of simple oxides on GaN. A change of insulator within one group's values was 0.63 eV off, against 1.03 eV for predicting no change, but among the metal oxides alone it was hardly better than predicting no change. Barriers for electrons failed the same check (1.6 eV off, no better than no change), and oxynitrides, the interface's own dipole and the other properties are unchecked.", "properties": {"barrier for holes": {"bar": "missed, with an error in a change of 0.63 eV, where 0.5 was allowed and predicting no change gives 1.03", "least_change_taken_as_resolved": "0.65 eV"}}, "failed": {"barrier for electrons": "an error in a change of 1.63 eV, against a bar of 0.50 and 1.60 for predicting no change"}}, "caveats": ["The hybrid's gaps of these glasses can miss those of real films by about 2 eV either way. Silica's is 9.9 eV against a measured 8.9 (Afanas'ev and Stesmans, 2000), and MgO's barriers on GaN are 2.3 eV for holes and 0.1 for electrons, against a measured 1.2 and 2.8 (Supardan and colleagues, 2019)."], "caution": "Some of these results are doubtful; see the notes after them.", "quench_ps": 14.1, "partly_crystallised": false, "density_g_cm3": 5.297, "optical_permittivity_zz": 4.224, "gap_ev": {"r2scan": 3.501, "hse06": 4.57, "dielectric_dependent_pbe0": 5.208, "dielectric_dependent_pbe0_with_vibrations": 5.179}, "cations": {"Ta": {"anions_around": 5.562, "median_bond_angstrom": 1.939}, "Ti": {"anions_around": 5.062, "median_bond_angstrom": 1.898}}, "largest_force_left_ev_angstrom": 0.026, "structure_from_learned_potential": {"lattice_angstrom": [[11.481, 0.0, 0.0], [0.0, 11.481, 0.0], [0.0, 0.0, 11.481]], "sites_fractional": [["O", 0.0745, 0.5299, 0.646], ["Ta", 0.3904, 0.986, 0.3298], ["Ti", 0.2361, 0.936, 0.1121], ["O", 0.3443, 0.578, 0.5542], ["Ta", 0.5449, 0.218, 0.3272], ["O", 0.1521, 0.4388, 0.194], ["O", 0.9572, 0.1227, 0.3447], ["Ta", 0.0279, 0.2038, 0.4758], ["O", 0.285, 0.6606, 0.2425], ["O", 0.9098, 0.8788, 0.6612], ["Ti", 0.1451, 0.6772, 0.3162], ["O", 0.0068, 0.6891, 0.2312], ["O", 0.7151, 0.5043, 0.1924], ["O", 0.3303, 0.0497, 0.0274], ["O", 0.1316, 0.5912, 0.4455], ["Ti", 0.2113, 0.6992, 0.9272], ["O", 0.4888, 0.0802, 0.2187], ["O", 0.7133, 0.7385, 0.5976], ["Ti", 0.2151, 0.9449, 0.5822], ["O", 0.112, 0.0409, 0.4997], ["O", 0.538, 0.3679, 0.3914], ["Ta", 0.433, 0.1676, 0.0726], ["O", 0.1616, 0.5789, 0.0061], ["O", 0.6434, 0.665, 0.9842], ["O", 0.8171, 0.74, 0.8225], ["O", 0.9287, 0.9172, 0.4147], ["O", 0.0605, 0.9693, 0.8016], ["O", 0.0402, 0.2782, 0.0786], ["O", 0.9583, 0.2044, 0.8505], ["O", 0.7652, 0.7193, 0.3376], ["Ti", 0.1131, 0.2934, 0.7909], ["Ti", 0.4254, 0.6955, 0.18], ["Ti", 0.0689, 0.4468, 0.0529], ["O", 0.0784, 0.4047, 0.8903], ["O", 0.9706, 0.3557, 0.4873], ["O", 0.4862, 0.624, 0.3351], ["O", 0.5754, 0.7744, 0.1804], ["Ti", 0.992, 0.8148, 0.1149], ["O", 0.6866, 0.9201, 0.9635], ["Ta", 0.8731, 0.1649, 0.7057], ["O", 0.8704, 0.1189, 0.5446], ["O", 0.1784, 0.7897, 0.6067], ["O", 0.3376, 0.2537, 0.1901], ["O", 0.4796, 0.5435, 0.1172], ["O", 0.5608, 0.2879, 0.1659], ["Ti", 0.0121, 0.1537, 0.9992], ["Ta", 0.7293, 0.0891, 0.9528], ["O", 0.3857, 0.4893, 0.8728], ["O", 0.2741, 0.0142, 0.7134], ["Ti", 0.9619, 0.8323, 0.8142], ["Ta", 0.4521, 0.5112, 0.4394], ["O", 0.689, 0.1631, 0.3712], ["Ti", 0.3891, 0.347, 0.8122], ["Ti", 0.0687, 0.9647, 0.3468], ["O", 0.0697, 0.7313, 0.8455], ["Ta", 0.6731, 0.5956, 0.6647], ["O", 0.2568, 0.3305, 0.7272], ["O", 0.3977, 0.2638, 0.9462], ["Ti", 0.5953, 0.4381, 0.1146], ["O", 0.5174, 0.8904, 0.3694], ["O", 0.7742, 0.2864, 0.6979], ["O", 0.2586, 0.8715, 0.9251], ["O", 0.8175, 0.5251, 0.5894], ["O", 0.7814, 0.0577, 0.7948], ["Ti", 0.6731, 0.3564, 0.8154], ["Ta", 0.4984, 0.5972, 0.927], ["O", 0.7498, 0.9697, 0.2463], ["O", 0.0383, 0.217, 0.6526], ["Ta", 0.9597, 0.5234, 0.5171], ["O", 0.5491, 0.6429, 0.7757], ["O", 0.327, 0.9411, 0.4781], ["Ti", 0.2373, 0.3393, 0.2786], ["Ta", 0.8512, 0.5936, 0.2237], ["O", 0.1495, 0.7971, 0.0876], ["Ta", 0.7583, 0.7775, 0.9683], ["Ta", 0.2019, 0.0119, 0.8645], ["Ta", 0.6622, 0.8421, 0.2993], ["O", 0.3884, 0.6987, 0.0011], ["O", 0.9426, 0.6937, 0.5074], ["O", 0.2613, 0.6463, 0.7781], ["O", 0.1566, 0.2499, 0.3872], ["Ta", 0.845, 0.819, 0.5294], ["O", 0.7302, 0.4986, 0.7875], ["O", 0.3243, 0.4307, 0.3719], ["Ti", 0.8081, 0.0463, 0.3823], ["O", 0.8324, 0.7357, 0.1159], ["O", 0.1424, 0.8278, 0.3691], ["O", 0.8616, 0.0981, 0.0441], ["O", 0.2257, 0.0159, 0.2608], ["Ta", 0.2066, 0.6294, 0.6266], ["O", 0.432, 0.1349, 0.413], ["O", 0.9085, 0.5209, 0.3534], ["O", 0.9221, 0.865, 0.9709], ["O", 0.7247, 0.2522, 0.9226], ["O", 0.5734, 0.1092, 0.0067], ["O", 0.5948, 0.4418, 0.9566], ["O", 0.1121, 0.0249, 0.0271], ["O", 0.9998, 0.9372, 0.2029], ["O", 0.5737, 0.5259, 0.5596], ["O", 0.5325, 0.3313, 0.7457], ["O", 0.7233, 0.9272, 0.4603], ["O", 0.9329, 0.5123, 0.1005], ["O", 0.1728, 0.1796, 0.8868], ["O", 0.3654, 0.8683, 0.1914]]}, "structure_after_r2scan": {"lattice_angstrom": [[11.461, -0.069, -0.151], [-0.069, 11.589, -0.364], [-0.151, -0.364, 11.373]], "sites_fractional": [["O", 0.082, 0.531, 0.6438], ["Ta", 0.3921, 0.9961, 0.3303], ["Ti", 0.237, 0.9334, 0.1065], ["O", 0.3511, 0.5719, 0.5593], ["Ta", 0.5521, 0.2229, 0.3291], ["O", 0.1554, 0.447, 0.1938], ["O", 0.9596, 0.1196, 0.3418], ["Ta", 0.0301, 0.2109, 0.4741], ["O", 0.2809, 0.6723, 0.2543], ["O", 0.9075, 0.8801, 0.6618], ["Ti", 0.1443, 0.6864, 0.3291], ["O", 0.0082, 0.6907, 0.2355], ["O", 0.7081, 0.51, 0.1912], ["O", 0.3316, 0.0438, 0.0154], ["O", 0.1366, 0.5924, 0.4474], ["Ti", 0.2058, 0.6965, 0.9275], ["O", 0.482, 0.088, 0.2162], ["O", 0.7161, 0.7404, 0.5909], ["Ti", 0.2162, 0.9399, 0.5685], ["O", 0.1165, 0.0503, 0.4989], ["O", 0.5527, 0.3737, 0.3973], ["Ta", 0.4313, 0.168, 0.0686], ["O", 0.1472, 0.5821, 0.0041], ["O", 0.6345, 0.6721, 0.989], ["O", 0.7996, 0.7298, 0.8127], ["O", 0.9296, 0.9187, 0.4151], ["O", 0.0551, 0.9625, 0.8174], ["O", 0.04, 0.2794, 0.0812], ["O", 0.9606, 0.1954, 0.8488], ["O", 0.7716, 0.7245, 0.3415], ["Ti", 0.1156, 0.2795, 0.7943], ["Ti", 0.4192, 0.6957, 0.1819], ["Ti", 0.0682, 0.4482, 0.0541], ["O", 0.0813, 0.3962, 0.891], ["O", 0.9635, 0.3572, 0.4844], ["O", 0.4875, 0.6258, 0.3425], ["O", 0.5675, 0.7666, 0.1855], ["Ti", 0.9899, 0.8053, 0.1164], ["O", 0.6923, 0.9212, 0.9576], ["Ta", 0.868, 0.1633, 0.7046], ["O", 0.8682, 0.1185, 0.5389], ["O", 0.1961, 0.787, 0.6088], ["O", 0.3202, 0.2497, 0.1753], ["O", 0.4709, 0.5433, 0.1171], ["O", 0.5501, 0.2924, 0.1677], ["Ti", 0.0159, 0.15, 0.0012], ["Ta", 0.7265, 0.0924, 0.9467], ["O", 0.3843, 0.4796, 0.865], ["O", 0.2641, 0.0089, 0.7129], ["Ti", 0.9595, 0.8266, 0.8095], ["Ta", 0.4624, 0.5145, 0.4425], ["O", 0.6961, 0.1636, 0.3648], ["Ti", 0.3941, 0.3346, 0.8056], ["Ti", 0.0683, 0.969, 0.3487], ["O", 0.0672, 0.7253, 0.8284], ["Ta", 0.6853, 0.6087, 0.6784], ["O", 0.2582, 0.3053, 0.7257], ["O", 0.404, 0.2593, 0.9409], ["Ti", 0.5852, 0.4394, 0.1138], ["O", 0.5197, 0.9048, 0.3665], ["O", 0.7771, 0.2877, 0.6983], ["O", 0.252, 0.8647, 0.9255], ["O", 0.8277, 0.5364, 0.6011], ["O", 0.7683, 0.0613, 0.7839], ["Ti", 0.6747, 0.3572, 0.8148], ["Ta", 0.4928, 0.5954, 0.9238], ["O", 0.7472, 0.9605, 0.2437], ["O", 0.0328, 0.2221, 0.6509], ["Ta", 0.9619, 0.5259, 0.5185], ["O", 0.5465, 0.6439, 0.7793], ["O", 0.3372, 0.9537, 0.4816], ["Ti", 0.234, 0.341, 0.2738], ["Ta", 0.85, 0.594, 0.2235], ["O", 0.1478, 0.7956, 0.0858], ["Ta", 0.754, 0.7769, 0.9657], ["Ta", 0.2053, 0.0068, 0.8666], ["Ta", 0.662, 0.8426, 0.3032], ["O", 0.38, 0.6933, 0.0062], ["O", 0.9487, 0.6951, 0.5079], ["O", 0.2698, 0.6443, 0.7849], ["O", 0.1557, 0.2604, 0.3888], ["Ta", 0.8448, 0.8157, 0.5213], ["O", 0.7295, 0.4992, 0.792], ["O", 0.3371, 0.4267, 0.3625], ["Ti", 0.8108, 0.0464, 0.3848], ["O", 0.8298, 0.7303, 0.114], ["O", 0.1443, 0.8385, 0.3919], ["O", 0.8622, 0.0987, 0.0381], ["O", 0.2245, 0.0133, 0.2662], ["Ta", 0.2151, 0.6291, 0.6276], ["O", 0.4405, 0.1473, 0.4164], ["O", 0.907, 0.5217, 0.3511], ["O", 0.9212, 0.8497, 0.9697], ["O", 0.7214, 0.2553, 0.9241], ["O", 0.5742, 0.1083, 0.0072], ["O", 0.5918, 0.4475, 0.9551], ["O", 0.1158, 0.0274, 0.039], ["O", 0.9959, 0.9328, 0.2019], ["O", 0.5846, 0.5364, 0.5665], ["O", 0.5362, 0.3222, 0.738], ["O", 0.7243, 0.9297, 0.4602], ["O", 0.9285, 0.5084, 0.0993], ["O", 0.1714, 0.171, 0.8945], ["O", 0.3658, 0.8725, 0.1894]]}, "notes_on_the_results": {"known_limit": "Against 12 measured cases on GaN and SiC, ten of this method's conduction edges were within about 0.8 eV, as often high as low. MgO's was about 3 eV too low, and that of an oxide of Al and Ti 1.5 eV too high. So a change in the barrier for electrons between insulators was no better than predicting none. "}, "run_times": ["r²SCAN and HSE06 on the channel's crystal in our DFT code (4 atoms): 11 s on 16 vCPUs (Intel Xeon).", "melt, quench and vibrations of the glass with PET-MAD, 6 runs (104 atoms): 1,567 to 2,513 s each on 4 vCPUs (AMD EPYC).", "r²SCAN relaxation of the glass in our DFT code, 6 runs (104 atoms): 155 to 322 s each on 16 vCPUs (AMD EPYC, Intel Xeon).", "levels of the glass in our DFT code, once with HSE06 and twice with dielectric-dependent PBE0, 6 runs (104 atoms): 269 to 443 s each on 16 vCPUs (AMD EPYC, Intel Xeon).", "melt and quench of the insulator on the channel with PET-MAD, 10 runs (281 atoms): 1,079 to 3,515 s each on 16 vCPUs (AMD EPYC).", "r²SCAN relaxation of the stack in our DFT code, 10 runs (371 atoms): 347 to 838 s each on 16 vCPUs (AMD EPYC, Intel Xeon)."]}